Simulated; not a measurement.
{"formula": "ScTa2Ru3", "space_group": "P4/mmm", "property": "plasma frequency and Fermi velocity", "method": {"name": "r²SCAN", "program": "The DFT code and BoltzTraP2 26.3.1", "known_error": "In our tests on 28 metals, its plasma frequencies missed the measured ones by 13% in the median and were mostly too high, most of all in the magnets Fe and FeSn, at 1.7 and 2.6 times the measured."}, "notes": ["BoltzTraP2 interpolated the bands from 510 irreducible k-points. The sums over the Fermi surface are at 300 K, without spin–orbit coupling. The plasma frequency is Drude's, unscreened. All electrons are taken to have one mean free path λ, which isn't calculated. Correlations that make electrons heavier are left out.", "These are the figures of the magnetic order that is given, and can change much with that order.", "The remaining notes are on the crystal's structure and ground state.", "The magnetic orders were compared without spin–orbit coupling, which is strong on Ru, and can change which is lowest."], "caution": "The crystal's structure or ground state is in some doubt; see the notes after the results.", "values": {"plasma_frequency_eV": 3.83, "rms_fermi_velocity_1e5_m_per_s": 4.68, "resistivity_times_mean_free_path_1e-16_ohm_m2": 17.0, "lowest_plasma_frequency_eV": 2.29, "highest_plasma_frequency_eV": 4.4, "resistivity_times_mean_free_path_along_best_axis_1e-16_ohm_m2": 13.0, "resistivity_times_mean_free_path_along_worst_axis_1e-16_ohm_m2": 43.1, "spin_polarisation_of_current_percent": 4}, "structure": {"cell": {"a": 3.165, "c": 9.531}, "sites": [["Sc", "1a", 0, 0, 0], ["Ta", "2g", 0, 0, 0.3335], ["Ru", "1d", 0.5, 0.5, 0.5], ["Ru", "2h", 0.5, 0.5, 0.1762]], "relaxed_in": "r²SCAN", "starting_structure": "a calculated one from the Alexandria database"}, "ground_state": {"method": "r²SCAN", "program": "dft", "energy_above_hull_meV_per_atom": 26, "magnetic_order": "ferromagnetic", "kind_of_order_is_decided_in_this_method": false}, "notes_on_the_results": {"notes": ["The plasma frequency is 4.40 eV in the ab plane and 2.29 along c, with a root mean square of 3.83.", "The resistivity times λ is 13.0 × 10⁻¹⁶ Ω m² in the ab plane and 43.1 along c, with a harmonic mean of 17.0.", "The mean plasma frequency is 2.76 eV for the majority spin and 2.65 eV for the minority spin, which add in squares. In these sums the two spins have 0.27 and 0.13 states per eV and atom, with root-mean-square velocities of 4.12 and 5.64 × 10⁵ m/s. With one relaxation time, the current's spin polarisation is 4%, in favour of the majority spin.", "The remaining notes are on the crystal's structure and ground state.", "The magnetic order is undecided, since the lowest states are too close to rank with confidence. DFT often gives a metal weak moments that the real one lacks, so this one's may not be real."]}, "run_times": {"this_property": ["r²SCAN single point with band energies (6 atoms, 968 k-points, bands at 84 k-points, spin-polarised): 27 s on 4 vCPUs (AMD EPYC).", "r²SCAN single point with band energies, 4 runs (6 atoms, 968 k-points, spin-polarised): from 12 s (bands at 510 k-points) to 18 s (bands at 320 k-points) on 16 vCPUs (AMD EPYC), summing to 58 s.", "BoltzTraP2, band interpolation and Boltzmann transport, 3 runs (6 atoms, 17 bands): from 7 s (84 irreducible k-points) to 9 s (510 irreducible k-points) on 4 vCPUs (AMD EPYC), summing to 23 s.", "Together these used 19 vCPU-minutes."]}}